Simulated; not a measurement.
{"formula": "PdCu3", "space_group": "Pm-3m", "property": "relaxed structure and ground state", "method": {"name": "r²SCAN", "program": "ABINIT 10.8.3", "in_general": "The crystal is relaxed with density functional theory in ABINIT, a plane-wave PAW code, using r²SCAN, a meta-GGA functional, with spin. DFT starts from a learned potential's guess (PET-MAD or PET-OMat) where that lies near the starting structure, and from the starting structure too where the guess goes far. A few collinear magnetic orders are tried wherever a moment survives, and the relaxation keeps the starting symmetry unless such an order lowers it. All this is at 0 K, for perfectly ordered crystals, without zero-point energy, spin–orbit coupling, a Hubbard U or long-range dispersion forces. ABINIT's PAW files are the JTH set, which was made with PBE."}, "values": {"volume_Å3_per_atom": 12.44, "density_g_per_cm3": 9.91, "formation_energy_eV_per_atom": -0.096, "band_gap_eV": 0.0, "magnetic_order": "none"}, "structure": {"cell": {"a": 3.678}, "sites": [["Pd", "1a", 0, 0, 0], ["Cu", "3c", 0, 0.5, 0.5]], "relaxed_in": "r²SCAN", "starting_structure": "a measured one from the Crystallography Open Database", "before_relaxation": {"space_group": "Pm-3m", "cell": {"a": 3.69}, "sites": [["Pd", "1a", 0, 0, 0], ["Cu", "3c", 0, 0.5, 0.5]]}}, "measured": ["Measured at an unlisted temperature: a = 3.690 Å (Wyckoff, The Structure of Crystals, second edition, 1931; COD 5910109). Cells that old were often given in kX units, and so may be 0.2% too short. The relaxed volume is 1.0% smaller."], "notes_on_the_results": {"notes": ["Relaxed PdCu₃: space group Pm-3m, 4 atoms in the primitive cell, 12.44 Å³ per atom, 9.91 g/cm³", "Neighbours: Pd has 12 Cu at 2.60 Å [cuboctahedron]. Cu has 4 Pd at 2.60 Å and 8 Cu at 2.60 Å [cuboctahedron]. The shortest Pd–Pd distance is 3.68 Å.", "Formation energy: −0.096 eV per atom, from fcc Pd (space group Fm-3m, ferromagnetic in r²SCAN, unlike the real metal; the moments lower it by about 10 meV per atom) and fcc Cu (space group Fm-3m).", "Magnetism: no moments. No lower state came from starting with parallel spins.", "Band gap (r²SCAN): none, so it is a metal. The density of states at the Fermi level, averaged over about 0.1 eV, is 0.35 per eV per atom."]}, "run_times": {"this_calculation": ["ABINIT, r²SCAN single point, 3 runs (4 atoms, light settings): from 38 s (500 k-points) to 67 s (500 k-points, spin-polarised) on 16 vCPUs (Intel Xeon), summing to 2.7 min.", "The learned potential PET-OMat, finite-difference Hessian to precondition DFT's relaxation, 2 runs (4 atoms): 5 to 6 s each on 4 vCPUs (AMD EPYC).", "ABINIT, r²SCAN relaxation, 2 runs (4 atoms, 2 steps): 60 s (500 k-points) and 2.3 min (2,000 k-points) on 16 vCPUs (Intel Xeon).", "ABINIT, r²SCAN single point with band energies (4 atoms, 864 k-points, bands at 91 k-points): 83 s on 16 vCPUs (Intel Xeon).", "Together these used 2.0 vCPU-hours."]}}